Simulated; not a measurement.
{"formula": "NH4FeCl3", "space_group": "P1", "property": "band gap", "method": {"name": "HSE06, without phonons or spin–orbit coupling", "program": "dft", "known_error": "In our tests on 44 magnetic insulators of 3d metals, HSE06 missed the measured gap, mostly an edge of absorption, by 0.7 eV on average, and was usually too wide."}, "notes": ["Whether the gap is direct is judged in the zone of the magnetic cell, which is twice as large as the crystal's primitive cell and folds its bands.", "Excitations within a partly filled d shell can absorb light far below this gap.", "The remaining notes are on the crystal's structure and ground state.", "r²SCAN+U+rVV10 can choose the wrong magnetic order, or give one to a crystal that really has none.", "With a U, an order of the d orbitals can distort a crystal far more than it really does."], "structure": {"cell": {"a": 6.003, "b": 6.937, "c": 6.94, "alpha": 60.82, "beta": 87.74, "gamma": 87.46}, "sites": [["N", "1a", 0, 0, 0], ["N", "1a", 0.4901, 0.3248, 0.3237], ["H", "1a", 0.1703, 0.9979, 0.982], ["H", "1a", 0.3677, 0.2325, 0.4324], ["H", "1a", 0.4678, 0.3361, 0.1717], ["H", "1a", 0.4871, 0.4799, 0.3094], ["H", "1a", 0.6417, 0.2474, 0.3822], ["H", "1a", 0.9367, 0.1361, 0.8641], ["H", "1a", 0.9425, 0.8576, 0.0105], ["H", "1a", 0.9587, 0.0079, 0.1417], ["Fe", "1a", 0.2196, 0.6602, 0.6626], ["Fe", "1a", 0.7195, 0.6625, 0.6608], ["Cl", "1a", 0.4412, 0.848, 0.7998], ["Cl", "1a", 0.4802, 0.332, 0.8479], ["Cl", "1a", 0.4883, 0.7978, 0.3353], ["Cl", "1a", 0.9487, 0.5296, 0.9854], ["Cl", "1a", 0.9578, 0.9948, 0.4738], ["Cl", "1a", 0.9966, 0.4769, 0.5206]], "relaxed_in": "r²SCAN+U+rVV10 (U = 2.5 eV on Fe)", "starting_structure": "a calculated one from the Open Quantum Materials Database"}, "values": {"band_gap_eV": 3.49, "gap_type": "direct", "least_direct_gap_eV": 3.49, "sizes_of_the_largest_moments_within_atomic_spheres_μB": {"Fe": 3.61}}, "ground_state": {"method": "r²SCAN+U+rVV10", "program": "dft", "energy_above_hull_meV_per_atom": 0, "band_gap_eV": 2.84, "magnetic_order": "antiferromagnetic"}, "notes_on_the_results": {"notes": ["The remaining notes are on the crystal's structure and ground state.", "The crystal's relaxation began in space group P6_3 with 18 atoms in the primitive cell, and didn't keep that symmetry."]}, "run_times": {"this_property": ["HSE06 single point with band energies (36 atoms, 18 k-points, bands at 7 k-points, spin-polarised): 1.7 min on 32 vCPUs (Intel Xeon)."]}}